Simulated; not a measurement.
{"formula": "Ca2InBi4", "space_group": "I4/mmm", "property": "plasma frequency and Fermi velocity", "method": {"name": "r²SCAN+rVV10", "program": "The DFT code and BoltzTraP2 26.3.1", "known_error": "In our tests on 28 metals, its plasma frequencies missed the measured ones by 13% in the median and were mostly too high, most of all in the magnets Fe and FeSn, at 1.7 and 2.6 times the measured."}, "notes": ["BoltzTraP2 interpolated the bands from 8000 irreducible k-points. The sums over the Fermi surface are at 300 K, without spin–orbit coupling. The plasma frequency is Drude's, unscreened. All electrons are taken to have one mean free path λ, which isn't calculated. Correlations that make electrons heavier are left out."], "values": {"plasma_frequency_eV": 6.24, "rms_fermi_velocity_1e5_m_per_s": 10.8, "resistivity_times_mean_free_path_1e-16_ohm_m2": 14.6, "lowest_plasma_frequency_eV": 3.72, "highest_plasma_frequency_eV": 7.18, "resistivity_times_mean_free_path_along_best_axis_1e-16_ohm_m2": 11.7, "resistivity_times_mean_free_path_along_worst_axis_1e-16_ohm_m2": 29.2}, "structure": {"cell": {"a": 6.779, "c": 9.62}, "sites": [["Ca", "4c", 0, 0.5, 0], ["In", "2a", 0, 0, 0], ["Bi", "8f", 0.25, 0.25, 0.25]], "relaxed_in": "r²SCAN+rVV10", "starting_structure": "a calculated one from the Alexandria database"}, "ground_state": {"method": "r²SCAN+rVV10", "program": "dft", "energy_above_hull_meV_per_atom": 83, "magnetic_order": "none"}, "notes_on_the_results": {"notes": ["The plasma frequency is 7.18 eV in the ab plane and 3.72 along c, with a root mean square of 6.24. On their own k-mesh, these sums have 0.41 states per eV and atom at the Fermi level.", "The resistivity times λ is 11.7 × 10⁻¹⁶ Ω m² in the ab plane and 29.2 along c, with a harmonic mean of 14.6.", "The remaining notes are on the crystal's structure and ground state.", "The crystal's relaxation began in space group Fmmm with 7 atoms in the primitive cell, and ended within 0.03 Å of the higher symmetry of space group I4/mmm."]}, "run_times": {"this_property": ["r²SCAN+rVV10 single point with band energies, 13 runs (7 atoms, 6×6×6 k-mesh): from 8 s (bands at 64 k-points) to 52 s (bands at 2,667 k-points) on 16 vCPUs (AMD EPYC), summing to 4.8 min.", "BoltzTraP2, band interpolation and Boltzmann transport, 5 runs (7 atoms, 5 bands): from 11 s (171 irreducible k-points) to 56 s (2,744 irreducible k-points) on 4 vCPUs (AMD EPYC), summing to 1.8 min.", "BoltzTraP2, band interpolation and Boltzmann transport (7 atoms, 5 bands, 8,000 irreducible k-points): 3.2 min on 32 vCPUs (Intel Xeon).", "Together these used 3.1 vCPU-hours."]}}